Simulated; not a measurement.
{"formula": "La2CuSe4", "space_group": "P2_1/m", "property": "electric field gradients and quadrupole couplings", "method": {"name": "r²SCAN+rVV10", "program": "dft", "known_error": "In our tests on 74 crystals, 83 quadrupole couplings of various elements lay typically 10% from the measured ones, and within 25% four times in five, though small ones can be far off."}, "notes": ["The gradients are for atoms at rest. Vzz is the tensor's principal value of largest size. A coupling is the size of eQVzz/h, for the isotope's tabulated quadrupole moment Q (Stone, IAEA, INDC(NDS)-0833, 2021). A site's number counts its element's sites in the structure's order."], "caution": "Some of these results are doubtful; see the notes after them.", "structure": {"cell": {"a": 7.109, "b": 5.971, "c": 8.48, "beta": 107.3}, "sites": [["La", "2e", 0.2302, 0.25, 0.4306], ["La", "2e", 0.2404, 0.25, 0.9368], ["Cu", "2e", 0.7544, 0.25, 0.8126], ["Se", "2e", 0.9193, 0.25, 0.1017], ["Se", "2e", 0.9265, 0.25, 0.6101], ["Se", "4f", 0.4875, 0.5097, 0.7425]], "relaxed_in": "r²SCAN+rVV10", "starting_structure": "a calculated one from the Alexandria database"}, "values": {"sites": {"La1": {"Vzz_1e21_V_per_m2": -2.48, "asymmetry": 0.58, "isotope": "139La", "quadrupole_coupling_size_MHz": 12.3, "highest_NQR_line_MHz": 2.55}, "La2": {"Vzz_1e21_V_per_m2": -3.05, "asymmetry": 0.98, "isotope": "139La", "quadrupole_coupling_size_MHz": 15.2, "highest_NQR_line_MHz": 2.92}, "Cu": {"Vzz_1e21_V_per_m2": 3.69, "asymmetry": 0.75, "Vzz_axis": "along b", "isotope": "63Cu", "quadrupole_coupling_size_MHz": 19.6, "highest_NQR_line_MHz": 10.7}, "Se1": {"Vzz_1e21_V_per_m2": 7.86, "asymmetry": 0.41}, "Se2": {"Vzz_1e21_V_per_m2": 7.68, "asymmetry": 0.69}, "Se3": {"Vzz_1e21_V_per_m2": 22.1, "asymmetry": 0.27}}}, "ground_state": {"method": "r²SCAN+rVV10", "program": "dft", "energy_above_hull_meV_per_atom": 8, "magnetic_order": "none"}, "notes_on_the_results": {"notes": ["By Löwdin's projections, Cu's d orbitals hold 9.74 electrons, and dxy + dx²−y² − (dxz + dyz)/2 − dz² is 0.00, with z along the axis of Vzz. These counts move charge from anions to cations, so they compare only between sites with like neighbours, and to about 0.03 electron. A positive imbalance makes Vzz more positive, but uneven p orbitals, which aren't counted, often outweigh it.", "At La1, La2, Se1, Se2 and Se3, a coarser mesh of k-points may change the gradient by up to a quarter, or by 0.04 × 10²¹ V/m² where it is small.", "Where the asymmetry is near 1, Vzz's sign and axis say little."]}, "run_times": {"this_property": ["r²SCAN+rVV10 single point with electric field gradients, 2 runs (14 atoms): 33 s (252 k-points) and 39 s (560 k-points) on 16 vCPUs.", "r²SCAN+rVV10 single point (14 atoms, 252 k-points): 27 s on 16 vCPUs (AMD EPYC).", "Together these used 26 vCPU-minutes."]}}